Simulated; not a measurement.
{"formula": "NiP5O14", "space_group": "P2_1/c", "property": "band gap", "method": {"name": "HSE06, without phonons or spin–orbit coupling", "program": "dft", "known_error": "In our tests on 44 magnetic insulators of 3d metals, HSE06 missed the measured gap, mostly an edge of absorption, by 0.7 eV on average, and was usually too wide."}, "notes": ["The least direct gap is taken within one spin.", "HSE06's band edges were sought on its k-mesh, at points where the ground state's bands lie at or near their edges, and where its own levels pointed to a narrower gap. So a place that symmetry doesn't fix is usually taken from those bands, and is only rough.", "HSE06 can hold up moments and open a false gap in a compound that is really a metal, as many with one d electron or a mixed valence are.", "Coordinates of k are in the reciprocal axes of the conventional cell.", "The remaining notes are on the crystal's structure and ground state.", "r²SCAN+U can choose the wrong magnetic order, or give one to a crystal that really has none."], "caution": "The crystal's structure or ground state is in some doubt; see the notes after the results.", "values": {"band_gap_eV": 0.88, "gap_type": "indirect, but nearly direct", "valence_top_at": "near k = (0.48, 0.33, 0.05)", "conduction_bottom_at": "zone-boundary point k = (0.5, 0, 0)", "least_direct_gap_eV": 0.89, "least_direct_gap_at": "zone-boundary point k = (0.5, 0, 0)", "sizes_of_the_largest_moments_within_atomic_spheres_μB": {"Ni": 1.79, "O": 0.36}}, "structure": {"cell": {"a": 9.615, "b": 8.158, "c": 15.119, "beta": 121.75}, "sites": [["Ni", "4e", 0.1998, 0.2081, -0.0017], ["P", "4e", 0.0561, 0.2203, 0.6451], ["P", "4e", 0.1507, 0.5585, 0.6428], ["P", "4e", 0.2783, 0.5945, 0.9675], ["P", "4e", 0.305, 0.067, 0.8371], ["P", "4e", 0.4093, 0.7244, 0.8383], ["O", "4e", 0.0307, 0.6865, 0.6268], ["O", "4e", 0.101, 0.1655, 0.5712], ["O", "4e", 0.1092, 0.1025, 0.189], ["O", "4e", 0.1206, 0.1125, 0.7447], ["O", "4e", 0.1335, 0.7222, 0.8991], ["O", "4e", 0.1793, 0.5083, 0.5598], ["O", "4e", 0.2174, 0.0759, 0.4367], ["O", "4e", 0.2938, 0.6236, 0.3042], ["O", "4e", 0.3111, 0.0785, 0.9368], ["O", "4e", 0.3238, 0.6036, 0.7454], ["O", "4e", 0.3643, 0.6277, 0.0819], ["O", "4e", 0.3996, 0.6424, 0.9297], ["O", "4e", 0.4272, 0.1527, 0.8215], ["O", "4e", 0.4214, 0.2429, 0.1292]], "relaxed_in": "r²SCAN+U (U = 2.4 eV on Ni)", "starting_structure": "a calculated one from the Alexandria database"}, "ground_state": {"method": "r²SCAN+U", "program": "dft", "energy_above_hull_meV_per_atom": 64, "band_gap_eV": 0.35, "magnetic_order": "ferromagnetic", "kind_of_order_is_decided_in_this_method": false}, "notes_on_the_results": {"notes": ["At their nearest, the two edges' k-points lie 0.25 Å⁻¹ apart.", "Both edges belong to the minority spin.", "The remaining notes are on the crystal's structure and ground state.", "The magnetic order is undecided, since the lowest states are too close to rank with confidence."]}, "run_times": {"this_property": ["HSE06 single point with band energies, 2 runs (80 atoms, 6 k-points, bands at 9 k-points, spin-polarised): 3.5 to 3.6 min each on 32 vCPUs (Intel Xeon).", "PBEsol+U single point, 2 runs (80 atoms, 4 k-points, spin-polarised): 18 to 26 s each on 4 vCPUs (AMD EPYC).", "PBEsol+U search for the lowest filling of the orbitals (80 atoms, 4 k-points, spin-polarised, light settings): 7.1 min on 4 vCPUs (AMD EPYC).", "Together these used 4.4 vCPU-hours."]}}